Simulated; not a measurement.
{"material": "amorphous As₃₀Ge₂₆Te₄₄", "nominal_atomic_percent": {"As": 30.0, "Ge": 26.0, "Te": 44.0}, "how_its_cells_were_made": "A learned potential (a NEP) cooled 6 melts of about 100 atoms (starting temperature 1200 K) at 0.7 K/ps, under 0.3 GPa, and another, PET-MAD, annealed them. VASP, in r²SCAN+rVV10 without spin, then relaxed each glass's atoms and volume at 0 K. The melts were cooled under a load, which was chosen to bring six trial glasses near their measured densities. So fast a quench leaves more disorder than a real glass has, and the composition may really crystallise or unmix.", "cell": "Number 5 of 6. One cell's values scatter about the glass's.", "atoms_in_the_cell": {"As": 30, "Ge": 26, "Te": 44}, "structure": {"method": "A learned potential's quench, last relaxed in r²SCAN+rVV10 by our DFT code.", "cubic_cell_side_angstrom": 14.602, "positions_angstrom": {"As": [[8.54, 11.39, 7.33], [0.65, 10.12, 3.66], [5.66, 6.36, 13.5], [4.76, 3.53, 5.74], [4.4, 0.24, 5.9], [6.82, 0.17, 5.39], [5.8, 9.16, 11.04], [12.61, 6.17, 13.13], [12.97, 9.73, 0.3], [11.07, 8.44, 1.31], [5.5, 2.78, 7.96], [10.59, 9.91, 7.63], [12.13, 6.22, 0.9], [8.86, 4.68, 13.23], [14.35, 7.9, 3.3], [0.37, 12.85, 10.24], [4.55, 5.34, 0.88], [14.37, 11.8, 7.31], [0.18, 11.74, 12.38], [7.88, 3.12, 7.33], [7.01, 2.65, 5.02], [1.97, 9.59, 10.11], [4.85, 10.63, 7.81], [7.11, 14.56, 8.61], [4.71, 13.83, 8.15], [2.54, 11.93, 9.58], [14.09, 4.51, 3.23], [4.12, 8.66, 9.21], [8.06, 12.44, 9.57], [7.83, 5.6, 7.26]], "Ge": [[2.28, 5.28, 12.54], [13.94, 8.34, 12.81], [12.0, 11.94, 8.11], [12.81, 0.45, 5.66], [2.28, 13.73, 2.45], [13.63, 11.33, 5.03], [10.35, 6.36, 12.27], [5.91, 11.32, 9.95], [0.73, 9.52, 7.92], [12.4, 11.52, 11.92], [9.89, 5.17, 0.81], [14.47, 13.43, 14.24], [11.91, 8.15, 3.64], [11.74, 4.09, 3.95], [14.55, 11.33, 1.56], [1.16, 0.53, 10.67], [7.82, 8.36, 9.83], [10.29, 2.83, 12.34], [0.44, 7.09, 5.55], [4.64, 4.57, 9.51], [8.54, 10.92, 2.12], [3.02, 2.65, 0.1], [4.55, 10.64, 2.2], [6.65, 13.67, 3.15], [1.8, 7.87, 0.6], [7.25, 8.04, 14.41]], "Te": [[0.45, 0.68, 7.09], [10.78, 5.95, 9.71], [6.68, 1.09, 10.99], [11.07, 10.33, 4.98], [2.23, 10.58, 0.28], [6.48, 10.52, 0.16], [12.09, 0.06, 14.13], [11.3, 2.62, 6.02], [10.39, 3.21, 9.77], [3.29, 1.18, 9.18], [11.18, 11.56, 14.24], [12.72, 2.66, 13.23], [10.74, 13.8, 6.78], [10.66, 6.28, 4.95], [2.44, 5.74, 8.65], [3.06, 12.81, 4.88], [12.32, 9.19, 10.77], [9.19, 8.67, 12.71], [4.72, 13.26, 1.25], [14.04, 2.01, 9.29], [0.67, 4.49, 5.55], [6.52, 4.37, 2.25], [11.49, 13.27, 10.28], [6.74, 11.22, 4.16], [3.77, 7.31, 2.41], [14.33, 2.0, 2.58], [8.95, 0.58, 12.54], [4.14, 3.55, 11.9], [10.07, 3.02, 2.21], [2.49, 8.61, 6.15], [3.45, 7.69, 12.94], [5.66, 1.79, 1.72], [7.05, 5.72, 9.82], [0.54, 5.48, 10.67], [2.74, 1.88, 2.71], [6.98, 9.2, 7.23], [8.92, 13.59, 1.92], [13.34, 13.44, 3.51], [8.32, 7.05, 2.01], [5.63, 6.01, 5.9], [1.67, 0.52, 13.32], [4.17, 12.51, 11.52], [13.54, 7.64, 7.61], [1.0, 4.49, 0.02]]}}, "density": {"method": "The volume that VASP's r²SCAN+rVV10 gave after the learned potential's quench.", "known_error": "It was about 4% under the measured density in 32 chalcogenide glasses and films.", "g_per_cm3": 5.2}, "thermal_conductivity": {"method": "Calculated by the harmonic theory of Allen and Feldman, in r²SCAN+rVV10 without spin, by our plane-wave PAW DFT code. That relaxed the cell's atoms again at its volume, to 0.003 eV/Å, and found its force constants by perturbation theory, at 300 eV and Γ. They were interpolated to 4×4×4 wavevectors, with the long-ranged forces of the Born charges. A mode's diffusivity sums its couplings to the others by the heat flux, and we gave that sum's delta function a Gaussian's standard deviation of 0.35 meV, which is four spacings of the lower half of the modes. The modes have Bose–Einstein statistics, and the structure is frozen at every temperature. Anharmonicity, the long free paths of sound waves, any electrons' heat and a film's interfaces are left out.", "known_error": "It usually reads low, and it failed its check on changes. For about 35 chalcogenide glasses and films at room temperature, it gave a median of about 0.75 of the measured value, and 0.6 to 1.15 for eight in ten. Most bulk selenides read about 0.7, as did Ge₂Sb₂Te₅, the best-measured film, while one laboratory's films and two Te-rich glasses mostly read high. It followed the changes among bulk Ge–Ga–Se glasses, but among like tellurides it did worse than assuming none. Other temperatures are unchecked, and many such glasses soften or crystallise below 600 K.", "at_300_k_w_per_m_k": 0.135, "along_x_y_and_z_at_300_k_w_per_m_k": [0.12, 0.156, 0.129], "by_temperature_w_per_m_k": {"100 K": 0.125, "150 K": 0.131, "200 K": 0.133, "250 K": 0.134, "300 K": 0.135, "400 K": 0.135, "500 K": 0.136, "600 K": 0.136}}, "dielectric_response": {"method": "Perturbation theory in r²SCAN+rVV10 by our DFT code, on one shifted k-point, with the ions' part from the harmonic modes at Γ. One soft mode can dominate that part in a cell.", "known_error": "These weren't checked against measurements, and defect levels in a quenched cell's gap can inflate them. In 99 chalcogenide cells the electronic constant was a median 6% above that of a method in VASP, and the static one 9%. In this cell, the program warned that the k-points may be too few for this response.", "electronic_dielectric_constant": 17.8, "static_dielectric_constant": 38.6, "mean_born_charges_e": {"As": -0.04, "Ge": 1.95, "Te": -1.12}}, "run_times": ["r²SCAN+rVV10 relaxation, perturbation theory with a field and Allen–Feldman sums in our DFT code (100 atoms): 1,090 s on 16 vCPUs (AMD EPYC)."]}